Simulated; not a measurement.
{"material": "amorphous Hf₆₂Ta₂₈Bi₁₀ oxide", "family": "optical oxide films and glasses", "design": {"base": "Hf", "second": "Ta", "second_percent": 28, "third": "Bi", "third_percent": 10, "fourth": null, "fourth_percent": 0}, "nominal_atomic_percent": {"Bi": 3.24, "Hf": 20.06, "O": 67.64, "Ta": 9.06}, "method": "One cell of this glass, which learned potentials quenched from the melt and DFT then relaxed. One cell's values scatter about the glass's. Springs kept the hot anions from pairing. So fast a quench leaves more disorder than a real glass has, and the composition may really crystallise or unmix. VASP then calculated the cells in r²SCAN+rVV10 at one k-point, without spin. A cell counts as relaxed if no force is over 0.15 eV/Å. A learned potential proposes how the ions follow a strain or a field, and directions in which it slides are pinned. That can leave one cell's modulus a fifth too high. The moduli are Voigt's averages, an upper bound. Neighbours are counted within 1.32 times the cation's usual distance to its three nearest anions, and their means are over the cations. The mean bond length averages each kind of bond's median. The formation energy is from the elements' crystals and molecules, whose runs had their own cutoff and k-meshes, with no correction. The electrons' responses are plain r²SCAN's. The spectrum is of independent electrons on a finer mesh, with the empty bands raised by HSE06's shift. Tauc's line is fitted where α is 30,000 to 200,000 per cm, and no gap is given where it ends well below the cells' lowest transitions. The index is at 633 nm, from ε∞ in a finite field, with that spectrum's dispersion.", "check_against_measurements": {"summary": "Against measurements on dense films and bulk glasses of oxides and oxynitrides, this method's mean error, and its root-mean-square error in a change, were: density 1% low and 5% (45 cases); Young's modulus 18% low and 21% (29 cases); index 1% high and 3% (34 cases); dielectric constant κ 3% low and 37% (76 cases); Tauc gap 13% low and 23% (31 cases, and 1 with no value). Over amorphous materials of all sorts, they were 1% high and 2% for 50 bond lengths, and 1% high and 13% for 53 coordination numbers. No formation energy or thermal conductivity was compared.", "properties": {"density": {"bar": "met", "least_change_taken_as_resolved": "12%"}, "Young's modulus": {"bar": "missed, with an error in a change of 21% (23% among films), against a bar of 11% and 64% for predicting no change", "least_change_taken_as_resolved": "26%"}, "refractive index": {"bar": "missed, with an error in a change of 4.1% among films, against a bar of 3.5% and 19% for predicting no change", "least_change_taken_as_resolved": "7%"}, "dielectric constant κ": {"bar": "missed, with an error in a change of 37% (45% among films), against a bar of 15% and 90% for predicting no change", "least_change_taken_as_resolved": "57%"}, "Tauc gap": {"bar": "missed, with an error in a change of 23%, against a bar of 9% and 39% for predicting no change", "least_change_taken_as_resolved": "26%"}, "mean bond length": {"bar": "missed, with an error in a change of 2.7% among films, against a bar of 2% and 22% for predicting no change", "least_change_taken_as_resolved": "4%"}, "mean coordination number": {"bar": "missed, with an error in a change of 13% (15% among films), against a bar of 10% and 69% for predicting no change", "least_change_taken_as_resolved": "17%"}}}, "atoms_in_the_cell": {"Bi": 3, "Hf": 20, "O": 67, "Ta": 9}, "density_g_per_cm3": 8.487, "youngs_modulus_gpa": 99.179, "mean_coordination": 5.969, "mean_bond_length_angstrom": 2.082, "formation_energy_ev_per_atom": -3.299, "static_dielectric_constant": 19.328, "refractive_index": 2.083, "tauc_gap_ev": 4.622, "bulk_modulus_gpa": 84.532, "shear_modulus_gpa": 38.015, "electronic_dielectric_constant": 4.187, "hse06_gap_between_levels_at_gamma_ev": 4.82, "failures": [], "structure_from_the_learned_potential": {"cubic_cell_side_angstrom": 11.063, "positions_angstrom": {"Bi": [[10.035, 6.115, 7.312], [6.475, 6.186, 5.698], [7.755, 10.869, 3.556]], "Hf": [[2.147, 0.258, 0.158], [8.793, 9.314, 0.524], [1.387, 11.033, 5.873], [8.995, 7.64, 3.787], [9.639, 3.424, 9.349], [1.825, 4.068, 10.587], [8.145, 2.16, 0.863], [6.755, 4.167, 8.744], [10.435, 0.305, 9.004], [3.906, 10.742, 3.593], [3.671, 9.624, 9.01], [8.465, 1.766, 6.422], [9.154, 9.416, 6.5], [6.656, 8.051, 8.893], [5.602, 0.328, 0.83], [2.776, 2.626, 2.419], [3.109, 5.037, 5.062], [0.43, 2.988, 6.46], [5.353, 7.863, 3.011], [5.59, 2.766, 4.996]], "O": [[5.879, 9.907, 8.538], [4.657, 8.021, 9.707], [8.776, 3.579, 2.256], [2.524, 9.654, 4.796], [10.97, 4.324, 7.926], [5.223, 7.822, 7.027], [6.345, 1.399, 6.586], [3.946, 3.586, 3.789], [1.429, 6.664, 0.306], [8.84, 0.07, 5.427], [6.326, 1.978, 1.669], [10.381, 8.136, 5.436], [7.768, 2.438, 8.277], [4.838, 9.093, 4.635], [5.319, 9.807, 2.211], [3.734, 0.836, 1.839], [2.167, 3.218, 8.796], [7.68, 11.008, 0.923], [9.547, 1.56, 10.4], [6.391, 1.155, 10.172], [8.291, 10.976, 7.964], [7.368, 8.405, 10.663], [2.345, 2.271, 0.342], [5.981, 6.073, 8.833], [2.83, 7.867, 8.006], [8.301, 8.023, 7.716], [0.859, 11.015, 1.624], [0.003, 7.185, 8.86], [7.855, 3.628, 10.544], [8.888, 5.73, 4.534], [4.41, 6.832, 1.598], [4.941, 3.338, 8.892], [0.8, 2.603, 2.648], [2.142, 5.779, 3.44], [4.631, 6.547, 4.561], [9.42, 1.044, 2.635], [9.529, 3.385, 5.598], [10.888, 7.334, 3.059], [3.117, 10.033, 7.021], [7.593, 2.222, 4.552], [10.986, 10.342, 7.171], [4.352, 0.762, 8.331], [1.204, 0.631, 9.534], [2.103, 7.322, 5.457], [7.128, 7.199, 3.03], [2.302, 0.956, 3.926], [1.961, 1.604, 6.851], [8.913, 9.28, 2.545], [10.957, 4.068, 10.645], [7.901, 8.809, 5.03], [3.757, 5.59, 6.938], [10.212, 9.714, 10.148], [10.171, 1.946, 7.778], [4.034, 10.727, 10.685], [8.606, 5.11, 8.554], [1.921, 9.286, 10.283], [1.356, 4.381, 5.536], [6.57, 4.445, 4.082], [0.283, 10.119, 4.115], [2.313, 8.271, 2.608], [4.007, 3.157, 6.222], [6.505, 4.213, 6.648], [2.733, 4.495, 1.343], [0.066, 1.397, 5.111], [3.093, 5.488, 9.811], [10.078, 7.733, 0.548], [5.124, 0.965, 4.289]], "Ta": [[8.414, 3.96, 4.009], [0.408, 8.017, 10.425], [1.018, 8.284, 4.074], [3.603, 8.405, 6.068], [2.61, 6.43, 1.79], [0.173, 0.898, 3.149], [4.0, 6.452, 8.579], [3.587, 2.443, 7.911], [6.454, 0.668, 8.385]]}}, "structure_relaxed_by_dft": {"cubic_cell_side_angstrom": 11.051, "positions_angstrom": {"Bi": [[10.016, 6.113, 7.268], [6.485, 6.167, 5.675], [7.726, 10.855, 3.553]], "Hf": [[2.157, 0.245, 0.165], [8.792, 9.306, 0.512], [1.401, 11.01, 5.864], [8.989, 7.64, 3.791], [9.631, 3.431, 9.337], [1.812, 4.067, 10.589], [8.135, 2.148, 0.856], [6.743, 4.153, 8.759], [10.448, 0.31, 8.987], [3.907, 10.715, 3.593], [3.687, 9.639, 8.983], [8.45, 1.774, 6.411], [9.146, 9.424, 6.497], [6.651, 8.037, 8.874], [5.593, 0.327, 0.835], [2.772, 2.612, 2.417], [3.09, 5.045, 5.062], [0.427, 2.985, 6.457], [5.331, 7.841, 2.997], [5.575, 2.774, 4.995]], "O": [[5.892, 9.899, 8.543], [4.658, 8.022, 9.692], [8.76, 3.589, 2.241], [2.516, 9.609, 4.791], [10.961, 4.315, 7.929], [5.235, 7.828, 7.032], [6.325, 1.406, 6.574], [3.92, 3.581, 3.799], [1.412, 6.625, 0.292], [8.846, 0.086, 5.414], [6.322, 1.975, 1.686], [10.381, 8.133, 5.432], [7.753, 2.418, 8.274], [4.839, 9.084, 4.624], [5.327, 9.787, 2.208], [3.729, 0.82, 1.835], [2.148, 3.209, 8.798], [7.673, 10.996, 0.922], [9.538, 1.554, 10.376], [6.395, 1.168, 10.176], [8.292, 10.964, 7.942], [7.367, 8.391, 10.647], [2.319, 2.262, 0.348], [5.977, 6.06, 8.816], [2.834, 7.886, 7.992], [8.309, 8.005, 7.702], [0.85, 11.008, 1.621], [0.002, 7.173, 8.84], [7.84, 3.623, 10.529], [8.853, 5.737, 4.569], [4.411, 6.794, 1.583], [4.923, 3.331, 8.884], [0.799, 2.606, 2.67], [2.116, 5.787, 3.436], [4.601, 6.56, 4.561], [9.397, 1.05, 2.63], [9.525, 3.386, 5.587], [10.865, 7.314, 3.045], [3.129, 10.037, 6.992], [7.579, 2.231, 4.545], [10.978, 10.337, 7.162], [4.35, 0.755, 8.33], [1.239, 0.619, 9.502], [2.104, 7.291, 5.448], [7.111, 7.184, 3.061], [2.297, 0.928, 3.923], [1.975, 1.61, 6.825], [8.894, 9.269, 2.539], [10.931, 4.051, 10.657], [7.893, 8.821, 5.031], [3.754, 5.624, 6.919], [10.207, 9.716, 10.132], [10.155, 1.949, 7.763], [4.042, 10.715, 10.673], [8.584, 5.096, 8.522], [1.926, 9.272, 10.283], [1.333, 4.41, 5.554], [6.547, 4.455, 4.076], [0.289, 10.102, 4.105], [2.324, 8.265, 2.587], [4.003, 3.196, 6.232], [6.509, 4.186, 6.639], [2.733, 4.472, 1.355], [0.075, 1.392, 5.113], [3.098, 5.475, 9.809], [10.071, 7.736, 0.561], [5.119, 0.96, 4.286]], "Ta": [[8.402, 3.956, 3.997], [0.409, 8.007, 10.406], [1.023, 8.259, 4.063], [3.607, 8.373, 6.06], [2.605, 6.411, 1.775], [0.166, 0.894, 3.155], [4.006, 6.454, 8.583], [3.563, 2.432, 7.9], [6.457, 0.685, 8.381]]}}, "run_times": ["melt and quench on the learned potential PET-MAD-S 1.6 (with VASP's single points, to correct its pressure), 6 runs (99 atoms): 7,912 to 8,548 s each on 4 vCPUs (AMD EPYC).", "r²SCAN+rVV10 relaxation in VASP, 6 runs (99 atoms): 325 to 2,798 s each on 16 vCPUs (AMD EPYC, Intel Xeon).", "r²SCAN response to a field in VASP, 4 runs (99 atoms): 975 to 1,730 s each on 16 vCPUs (AMD EPYC, Intel Xeon).", "r²SCAN+rVV10 force constants in VASP, 4 runs (99 atoms): 461 to 665 s each on 16 vCPUs (AMD EPYC, Intel Xeon).", "r²SCAN+rVV10 elastic constants in VASP, 6 runs (99 atoms): 1,075 to 1,621 s each on 16 vCPUs (AMD EPYC, Intel Xeon).", "HSE06 levels in VASP, 4 runs (99 atoms): 165 to 356 s each on 16 vCPUs (AMD EPYC, Intel Xeon).", "r²SCAN optical spectrum in VASP, 4 runs (99 atoms): 544 to 1,034 s each on 16 vCPUs (AMD EPYC, Intel Xeon).", "r²SCAN response to a field in VASP (again, by damped steps, as the Born charges had missed their sum rule), 2 runs (99 atoms): 2,277 to 3,316 s each on 16 vCPUs (AMD EPYC, Intel Xeon)."]}